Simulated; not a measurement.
{"formula": "CsAuF4", "space_group": "Immm", "property": "Seebeck coefficient against doping and temperature", "of": {"carriers": "electrons"}, "method": {"name": "Boltzmann equation at a constant relaxation time, on r²SCAN's bands with spin–orbit coupling", "program": "The DFT code and BoltzTraP2 26.3.1", "known_error": "In our only tests with gaps over 1 eV in r²SCAN, on three oxides and TiCoSb, whose gaps reach 2.2 eV, it fell short of all 14 measured coefficients, typically by a third."}, "notes": ["BoltzTraP2 interpolated the bands from 103 k-points that symmetry leaves distinct, and misses further points near the edges by about 1 meV.", "Each mass is that of one parabolic band with as many electrons and the same conductivity or Seebeck coefficient.", "While one sign of carrier conducts, the coefficient depends on how the relaxation time changes with energy, and not on its length. The second set of values has scattering in proportion to the density of states, which in doped crystals missed measurements by more, nearly always falling short, and sometimes had the wrong sign.", "The highest power factor is sought among the dopings of 10¹⁷ to 10²¹ per cm³ that give the coefficient the carriers' own sign, and leave the Fermi level within 0.5 eV of the gap.", "Doping only moves the Fermi level in the static crystal's bands, which is crude at 10²¹ per cm³. Phonon drag and polarons are left out, and whether the crystal can be so doped or so heated isn't calculated.", "The remaining notes are on the crystal's structure and ground state.", "In our tests on compounds of Rh, Ir, Pd, Pt or Au with oxygen or a halogen, the gap in r²SCAN was typically 30 to 50% narrower than HSE06's, which may itself be too wide.", "With spin–orbit coupling a gap in r²SCAN is usually too narrow, so it needn't be nearer the real one than the gap without."], "caution": "Some of these results are doubtful; see the notes after them.", "values": {"net_doping_per_cm3": [1e+18, 1e+19, 1e+20, 1e+21], "seebeck_coefficient_microvolt_per_K": {"300 K": [-735, -536, -337, -134], "600 K": [-771, -572, -374, -171], "900 K": [-793, -595, -396, -194]}, "seebeck_coefficient_with_scattering_by_density_of_states_microvolt_per_K": {"300 K": [-739, -541, -343, -147], "600 K": [-773, -575, -376, -172], "900 K": [-791, -593, -394, -191]}, "seebeck_coefficient_by_axis_microvolt_per_K": {"a": {"300 K": [-663, -464, -264, -45], "600 K": [-711, -512, -313, -108], "900 K": [-750, -551, -353, -153]}, "b": {"300 K": [-737, -538, -340, -136], "600 K": [-772, -573, -374, -171], "900 K": [-794, -595, -396, -194]}, "c": {"300 K": [-720, -522, -323, -130], "600 K": [-812, -613, -416, -225], "900 K": [-835, -637, -438, -239]}}, "conductivity_over_relaxation_time_1e18_per_ohm_m_s": {"300 K": [0.0074, 0.074, 0.73, 6.8], "600 K": [0.0051, 0.051, 0.5, 4.5], "900 K": [0.0034, 0.034, 0.34, 3.0]}, "conductivity_over_relaxation_time_by_axis_1e18_per_ohm_m_s": {"a": {"300 K": [0.00068, 0.0068, 0.065, 0.38], "600 K": [0.00027, 0.0027, 0.026, 0.19], "900 K": [0.00014, 0.0014, 0.014, 0.11]}, "b": {"300 K": [0.021, 0.21, 2.1, 20], "600 K": [0.015, 0.15, 1.5, 13], "900 K": [0.01, 0.1, 0.99, 8.9]}, "c": {"300 K": [0.00011, 0.0011, 0.011, 0.088], "600 K": [8.4e-05, 0.00084, 0.0083, 0.079], "900 K": [6.9e-05, 0.00069, 0.0069, 0.066]}}, "fermi_level_above_the_conduction_band_bottom_eV": {"300 K": [-0.17, -0.11, -0.05, 0.02], "600 K": [-0.39, -0.27, -0.15, -0.02], "900 K": [-0.62, -0.44, -0.26, -0.08]}, "conductivity_mass_in_electron_masses": {"300 K": [3.8, 3.8, 3.8, 4.1], "600 K": [5.6, 5.6, 5.6, 6.3], "900 K": [8.3, 8.3, 8.4, 9.3]}, "seebeck_mass_in_electron_masses": {"300 K": [6.5, 6.5, 6.4, 5.2], "600 K": [4.3, 4.3, 4.2, 3.7], "900 K": [3.4, 3.4, 3.4, 3.0]}, "highest_power_factor_over_relaxation_time_1e10_W_per_m_K2_s": {"300 K": 14, "600 K": 13, "900 K": 11}, "doping_at_that_power_factor_per_cm3": {"300 K": 6e+20, "600 K": 7e+20, "900 K": 9e+20}, "seebeck_coefficient_at_that_power_factor_microvolt_per_K": {"300 K": -186, "600 K": -198, "900 K": -201}, "gap_of_these_bands_eV": 2.78}, "structure": {"cell": {"a": 5.384, "b": 6.64, "c": 12.676}, "sites": [["Cs", "4i", 0, 0, 0.2162], ["Au", "2b", 0, 0.5, 0.5], ["Au", "2d", 0.5, 0, 0.5], ["F", "4g", 0, 0.2095, 0], ["F", "4j", 0.5, 0, 0.3472], ["F", "8l", 0, 0.2983, 0.3899]], "relaxed_in": "r²SCAN", "starting_structure": "a calculated one from the Materials Project"}, "ground_state": {"method": "r²SCAN", "program": "dft", "energy_above_hull_meV_per_atom": 0, "magnetic_order": "none"}, "notes_on_the_results": {"notes": ["The bands have a gap of 2.78 eV, against a gap of 2.93 eV without spin–orbit coupling.", "Within 0.3 eV of their bottom, the conduction bands have minima at the zone-boundary point k = (0.5, 0, 0.5) (one valley) and at the zone-boundary point k = (0, 0, 1) (one valley, 0.17 eV higher). Here k is in the reciprocal axes of the conventional cell. Valleys with a barrier of under 15 meV between them count as one.", "The values without an axis are for grains of all orientations side by side. It can conduct under 5% as well along a and along c as it does at best, so the coefficient there is of little use."]}, "run_times": {"this_property": ["r²SCAN+SOC single point with band energies, 2 runs (12 atoms, 48 k-points): 18 s (bands at 34 k-points) and 61 s (bands at 109 k-points) on 16 vCPUs (Intel Xeon).", "BoltzTraP2, band interpolation and Boltzmann transport (12 atoms, 8 bands, 103 irreducible k-points): 4 s on 4 vCPUs (AMD EPYC).", "BoltzTraP2, band interpolation and search for valleys (12 atoms, 8 bands, 103 irreducible k-points): 2 s on 4 vCPUs (AMD EPYC).", "Together these used 21 vCPU-minutes."]}}